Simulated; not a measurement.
{"formula": "Ba2ZnRhO6", "space_group": "Fm-3m", "property": "magnetic ground state among collinear orders", "method": {"name": "r²SCAN", "program": "dft", "known_error": "On insulators without a U in our tests, it told rightly whether a magnet has a net moment or is an antiferromagnet in 124 of 135, missed measured ordered moments by 0.4 μB on average, and gave an order to 9 of 22 that really have none. Its competing phases and elements may have used one too. Put on one zero, their energies agreed within 0.13 meV per atom in nine of ten, but about one magnetic run in fifty ended in another state."}, "notes": ["The moments are spins alone, and a site's is that within a sphere whose radius is about 0.4 of its atom's shortest bond. That holds only a third to three quarters of a 4d or 5d ion's spin."], "caution": "Some of these results are doubtful; see the notes after them.", "structure": {"cell": {"a": 8.07}, "sites": [["Ba", "8c", 0.25, 0.25, 0.25], ["Zn", "4a", 0, 0, 0], ["Rh", "4b", 0.5, 0.5, 0.5], ["O", "24e", 0.2595, 0, 0]], "relaxed_in": "r²SCAN", "starting_structure": "a calculated one from the Alexandria database"}, "values": {"magnetic_order": "antiferromagnetic", "kind_of_order_is_decided_in_this_method": true, "net_moment_μB_per_formula_unit": 0.0, "site_moments_μB": {"Rh": [1.21, -1.21], "O": [0.19, -0.19]}, "list_of_orders": [{"order": "the ground state's order (spins opposed in 2/3 of the Rh–Rh pairs at 5.71 Å)", "energy_meV_per_magnetic_atom": -40}, {"order": "spins opposed in half of the Rh–Rh pairs at 5.71 Å", "energy_meV_per_magnetic_atom": -31}, {"order": "parallel spins", "energy_meV_per_magnetic_atom": 0}, {"order": "no moments", "energy_meV_per_magnetic_atom": 505}]}, "ground_state": {"method": "r²SCAN", "program": "dft", "energy_above_hull_meV_per_atom": 0}, "notes_on_the_results": {"notes": ["By their coarse meshes of k-points, the list's energies can be several meV off.", "Spins are opposed in 2/3 of the Rh–Rh pairs at 5.71 Å and in none at 8.07 Å. The spins form alternating (100) layers, 4.0 Å apart.", "This is the lowest state found from four collinear starts. The list's distances and energies, per Rh, are from rougher runs with fewer k-points, on the structure relaxed from parallel spins. With the full k-points, and relaxed only where that promised a gain, this state lies 40 meV per Rh below parallel spins. Relaxing this order promised next to no gain, so its structure is the one to which the parallel start relaxed. In the list, the state at +505 is a metal.", "Without a U, the gap in r²SCAN of a compound with moments on an open d shell can be several times too narrow.", "The ground state leaves out spin–orbit coupling, which is strong on Rh, and can change or remove the moments, and with them the order and any gap."]}}